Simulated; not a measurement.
{"formula": "SrBi2Nb2O9", "space_group": "Cmc2_1", "property": "relaxed structure and ground state", "method": {"name": "LAK", "program": "VASP 6.6.1", "in_general": "The crystal is relaxed with density functional theory in VASP, a plane-wave PAW code, using LAK, a meta-GGA functional, with spin. DFT starts from a learned potential's guess (PET-MAD or PET-OMat) where that lies near the starting structure, and from the starting structure too where the guess goes far. A few collinear magnetic orders are tried wherever a moment survives, and the relaxation keeps the starting symmetry unless such an order lowers it. All this is at 0 K, for perfectly ordered crystals, without zero-point energy, spin–orbit coupling, a Hubbard U or long-range dispersion forces. VASP gives the energies, forces and stresses, and our own optimiser moves the atoms and the cell, with the stress corrected for the finite cutoff.", "caveats": ["Spin–orbit coupling, which is left out, may narrow this gap. In our tests on 266 insulators with bismuth, pooled over methods from PBE and r²SCAN to hybrids and G₀W₀, it took 0.45 eV off the gap in the median, and up to 1.7."]}, "values": {"volume_Å3_per_atom": 14.44, "density_g_per_cm3": 6.86, "formation_energy_eV_per_atom": -2.531, "band_gap_eV": 3.31, "least_direct_gap_eV": 3.31, "magnetic_order": "none"}, "structure": {"cell": {"a": 25.197, "b": 5.637, "c": 5.694}, "sites": [["Sr", "4a", 0, 0.2487, 0], ["Bi", "8b", 0.1997, 0.2228, 0.0816], ["Nb", "8b", 0.083, 0.2523, 0.498], ["O", "4a", 0, 0.2975, 0.4512], ["O", "8b", 0.0673, 0.025, 0.7322], ["O", "8b", 0.0843, 0.4734, 0.1864], ["O", "8b", 0.1555, 0.189, 0.4516], ["O", "8b", 0.2506, 0.4776, 0.2782]], "relaxed_in": "LAK", "starting_structure": "a calculated one from the Materials Project", "before_relaxation": {"space_group": "Cmc2_1", "cell": {"a": 25.405, "b": 5.648, "c": 5.688}, "sites": [["Sr", "4a", 0, 0.2484, 0], ["Bi", "8b", 0.2003, 0.2138, 0.0822], ["Nb", "8b", 0.0827, 0.2513, 0.4919], ["O", "4a", 0, 0.3065, 0.4506], ["O", "8b", 0.0653, 0.0242, 0.7326], ["O", "8b", 0.0863, 0.471, 0.1856], ["O", "8b", 0.1551, 0.1689, 0.4544], ["O", "8b", 0.2493, 0.4784, 0.291]]}}, "notes_on_the_results": {"notes": ["Relaxed SrBi₂Nb₂O₉: space group Cmc2_1, 28 atoms in the primitive cell, 14.44 Å³ per atom, 6.86 g/cm³", "Neighbours: Sr has 12 O (8 at 2.57 to 2.69 and 4 at 3.09 to 3.19 Å) [distorted SrO₁₂ cuboctahedron]. Bi has 6 O at 2.18 to 2.74 Å. Nb has 6 O (3 at 1.88 to 1.89 and 3 at 2.12 to 2.21 Å) [NbO₆ octahedron, uneven bonds, angles 80 to 103°]. O1 has 2 Nb at 2.12 Å (160° apart) and 4 Sr (2 at 2.57 to 2.58 and 2 at 3.09 to 3.14 Å). O2 has 2 Nb at 1.89 and 2.21 Å (158° apart) and 2 Sr at 2.61 and 2.65 Å. O3 has 2 Nb at 1.88 and 2.17 Å (160° apart) and 2 Sr at 2.69 and 3.19 Å. O4 has 1 Nb at 1.88 Å and 2 Bi at 2.39 and 2.68 Å. O5 has 4 Bi (3 at 2.18 to 2.41 and 1 at 2.74 Å). The shortest Sr–Nb distance is 3.51 Å, Bi–Nb 3.78 Å, Bi–Bi 3.79 Å, Nb–Nb 3.99 Å and Sr–Sr 4.00 Å.", "Formation energy: −2.531 eV per atom, from fcc Sr (space group Fm-3m), rhombohedral Bi (space group R-3m), bcc Nb (space group Im-3m) and O₂ molecules.", "Magnetism: no moments survive from a start with parallel spins.", "Band gap (LAK): 3.31 eV, direct, at the zone-boundary point k = (1, 0, 0). The conduction bands are as low at Γ, to within 0.01 eV. Spin–orbit coupling, which is left out, may narrow this gap. In our tests on 266 insulators with bismuth, pooled over methods from PBE and r²SCAN to hybrids and G₀W₀, it took 0.45 eV off the gap in the median, and up to 1.7. Here k is in the reciprocal axes of the conventional cell."]}, "run_times": {"this_calculation": ["The learned potential PET-MAD, first guess at the structure, which DFT may not use (28 atoms): 14 s on 4 vCPUs (AMD EPYC).", "VASP, LAK single point (28 atoms, 20 k-points, spin-polarised, light settings): 22 min on 4 vCPUs (AMD EPYC).", "VASP, LAK single point (28 atoms, 60 k-points): 11 min on 16 vCPUs (AMD EPYC).", "The learned potential PET-OMat, finite-difference Hessian to precondition DFT's relaxation (28 atoms): 15 s on 4 vCPUs (AMD EPYC).", "VASP, LAK relaxation (28 atoms, 20 k-points, 6 steps): 13 min on 16 vCPUs (Intel Xeon).", "VASP, LAK single point with band energies (28 atoms, 20 k-points, bands at 87 k-points): 43 min on 16 vCPUs (AMD EPYC).", "Together these used 19 vCPU-hours."]}}